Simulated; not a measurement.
{"formula": "Mn(SeO4)2", "space_group": "C2/m", "property": "electronic permittivity and Born charges", "method": {"name": "HSE06 perturbation theory, with the ions held, on the structure from r²SCAN+rVV10, in its magnetic order", "program": "dft", "known_error": "In our tests of HSE06 on 15 magnetic insulators, beside four in which it gave no value or didn't finish, the electronic permittivity was typically 6% from the measured one, and no crystal's mean error was much over 10%, except in two compounds of Eu, whose values were 20 and 51% too high, but no tested crystal was made of layers or chains."}, "notes": ["The indices and the reflectance, at normal incidence, hold well below the gap and above the vibrations, and the polarisability is by Clausius and Mossotti's relation. A single permittivity is a mean over directions, and the single index and the reflectance follow from the mean electronic permittivity. The principal indices are listed lowest first, and the birefringence is their spread.", "Tensors have x along a and y in the plane of a and b, and a Born tensor is that of the atom at its site's listed position, with a row for each direction of the field. An element's sites are numbered in the structure's order.", "The structure's stability wasn't tested in HSE06.", "The remaining notes are on the crystal's structure and ground state.", "Without a U, the gap in r²SCAN+rVV10 of a compound with moments on an open d shell can be several times too narrow.", "r²SCAN+rVV10 can choose the wrong magnetic order, or give one to a crystal that really has none."], "caution": "The crystal's structure or ground state is in some doubt; see the notes after the results.", "structure": {"cell": {"a": 9.315, "b": 6.88, "c": 4.669, "beta": 99.77}, "sites": [["Mn", "2a", 0, 0, 0], ["Se", "4i", 0.2017, 0, 0.6599], ["O", "4i", 0.1675, 0, 0.2967], ["O", "4i", 0.373, 0, 0.7568], ["O", "8j", 0.1035, 0.1778, 0.7924]], "relaxed_in": "r²SCAN+rVV10", "starting_structure": "a calculated one from the Alexandria database"}, "values": {"electronic_permittivity": 3.56, "refractive_index": 1.89, "principal_refractive_indices": [1.557, 1.906, 2.15], "birefringence": 0.593, "reflectance_below_the_gap": 0.094, "electronic_polarisability_Å3_per_formula_unit": 16.2, "electronic_permittivity_tensor": [[3.75, 0, -0.32], [0, 2.42, 0], [-0.32, 0, 4.5]], "born_charges_e": [{"site": "Mn", "mean": 3.77, "tensor": [[3.91, 0, -1.03], [0, 1.61, 0], [0.26, 0, 5.8]]}, {"site": "Se", "mean": 3.65, "tensor": [[3.68, 0, -0.41], [0, 1.86, 0], [-1.69, 0, 5.41]]}, {"site": "O1", "mean": -1.82, "tensor": [[-1.07, 0, -0.57], [0, -0.55, 0], [-0.91, 0, -3.84]]}, {"site": "O2", "mean": -0.99, "tensor": [[-1.19, 0, -0.09], [0, -0.71, 0], [0.12, 0, -1.07]]}, {"site": "O3", "mean": -1.36, "tensor": [[-1.69, -0.34, 0.8], [-0.13, -0.7, 0.06], [1.18, 0.23, -1.7]]}]}, "ground_state": {"method": "r²SCAN+rVV10", "program": "dft", "energy_above_hull_meV_per_atom": 172, "magnetic_order": "antiferromagnetic"}, "notes_on_the_results": {"notes": ["The remaining notes are on the crystal's structure and ground state.", "The crystal's relaxation moved far from the starting structure."]}, "run_times": {"this_property": ["HSE06 single point (22 atoms, 18 k-points, spin-polarised): 24 s on 16 vCPUs (AMD EPYC).", "HSE06 DFPT permittivity and Born charges with their ground state (22 atoms, 18 k-points, further k-points of its own for the field's response, spin-polarised): 5.7 min on 32 vCPUs (Intel Xeon).", "Together these used 3.2 vCPU-hours."]}}